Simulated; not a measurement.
{"material": "amorphous Al₅₁Y₃₀Si₁₉ oxide", "family": "silicate, aluminate and oxynitride glasses", "design": {"Al": 51, "Mg": 0, "Sr": 0, "La": 0, "Y": 30, "Sc": 0, "Ta": 0, "Ti": 0, "nitrogen": 0}, "nominal_atomic_percent": {"Al": 19.65, "Y": 11.56, "Si": 7.32, "O": 61.46}, "method": "A learned potential (a NEP fitted to r²SCAN) cooled 16 melts of about 398 atoms from 3450 K at 7 K/ps in LAMMPS. Anions were kept from pairing in the melts, and any percentage of N in the name is of the anions. The densities and neighbours are the potential's, at 300 K, over the 16 that stayed amorphous. The mean coordination counts the anions around a cation, which lie within 2.4 Å of Al, 2.1 Å of Si and 3 Å of Y. The neighbours are counted in the same way. The rest are means over small cells, which the potential quenched faster. r²SCAN in the DFT code relaxed the atoms without spin, in a cell whose volume the potential had set, and HSE06 was run on the result. A gap lies between a cell's highest filled and lowest empty levels at Γ, so tail and defect states count. The formation energy is from the elements' crystals and O₂ and N₂ molecules, with no correction. The quench is many orders of magnitude faster than any real melt's, and the glass has no hydrogen or pores, so a deposited film may be denser or lighter. This composition may crystallise or unmix when it is really melted.", "check_against_measurements": {"summary": "This method's density was compared with 56 measurements on bulk silicate, aluminate and oxynitride glasses, of which 23 were new after the potential's last refit. It was 4% low on average and 11% low at worst, in the only glass with Ta, and a change between two glasses was off by 3.7% (root mean square). Only one glass had Ti, and every one with nitrogen also had Mg, Sr, Sc, Y or La. The number density is the same quantity over the known mean mass, so it has the same errors. No deposited film was compared, and nor was any gap, formation energy or coordination number.", "properties": {"density": {"bar": "met", "least_change_taken_as_resolved": "8%"}, "number density": {"bar": "met", "least_change_taken_as_resolved": "8%"}}}, "density_g_per_cm3": {"mean": 3.559, "standard_error": 0.016}, "atoms_per_nm3": {"mean": 78.006, "standard_error": 0.345}, "mean_coordination": {"mean": 4.95, "standard_error": 0.019}, "formation_energy_ev_per_atom": {"mean": -3.3, "standard_error": 0.002}, "r2scan_gap_ev": {"mean": 4.467, "standard_error": 0.061}, "hse06_gap_ev": {"mean": 5.53, "standard_error": 0.061}, "each_glass_density_g_per_cm3": [3.629, 3.564, 3.533, 3.521, 3.585, 3.532, 3.474, 3.591, 3.603, 3.419, 3.552, 3.599, 3.602, 3.52, 3.529, 3.689], "neighbours": {"Al": {"O": {"number": 4.276, "distance_angstrom": 1.804}}, "Si": {"O": {"number": 4.006, "distance_angstrom": 1.636}}, "Y": {"O": {"number": 6.692, "distance_angstrom": 2.38}}}, "small_cells": {"asked": 6, "relaxed": 6, "with_hse06": 6, "whose_relaxation_ended_early": 0, "with_crystalline_order": 0}, "run_times": ["a learned potential's quench at 7 K/ps in LAMMPS, 4 melts to a run, 4 runs (397 atoms): 3,130 to 3,372 s each on 4 vCPUs (AMD EPYC).", "a learned potential's quench of 6 small cells in LAMMPS (78 atoms): 243 s on 4 vCPUs (AMD EPYC).", "r²SCAN relaxation, 6 runs (78 to 83 atoms): 14 to 57 s each on 16 vCPUs (AMD EPYC).", "r²SCAN single point, 6 runs (78 to 83 atoms): 6 to 12 s each on 16 vCPUs (AMD EPYC, Intel Xeon).", "HSE06 single point, 6 runs (78 to 83 atoms): 11 to 18 s each on 16 vCPUs (AMD EPYC, Intel Xeon)."]}